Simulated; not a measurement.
{"formula": "Ba4RhI5", "space_group": "C2/m", "property": "Bader charges", "method": {"name": "r²SCAN+rVV10, with Bader's analysis of the density", "program": "our DFT code", "known_error": "In our tests on over 100 crystals, our DFT code's and VASP's mean charges of an element differed by 0.01 e in the median, and by about 0.3 e at most, in perchlorates, where our DFT code's match a calculation with all the electrons."}, "notes": ["Sites are numbered by element in the order of the structure's list, and are given only where an element's atoms differ by 0.05 e or more.", "A Bader charge is not an oxidation state: in a salt it's usually smaller, and in an alloy it also counts how the atoms share the space.", "Our own script averages the atoms' charges, and gives any maximum of the density on a bond between two like atoms of a non-metal or metalloid to those atoms.", "The values leave out spin–orbit coupling.", "The remaining notes are on the crystal's structure and ground state.", "In our tests on compounds of Rh, Ir, Pd, Pt or Au with oxygen or a halogen, the gap in r²SCAN+rVV10 was typically 30 to 50% narrower than HSE06's, which may itself be too wide."], "values": {"mean_charges_e": {"Ba": 1.35, "Rh": -1.64, "I": -0.75}, "charges_of_unlike_sites_e": {"Ba1": 1.38, "Ba2": 1.32}, "mean_basin_volumes_Å3": {"Ba": 29.3, "Rh": 42.1, "I": 56.8}}, "structure": {"cell": {"a": 20.938, "b": 4.801, "c": 9.376, "beta": 106.42}, "sites": [["Ba", "4i", 0.154, 0, 0.094], ["Ba", "4i", 0.497, 0, 0.7721], ["Rh", "2a", 0, 0, 0], ["I", "2c", 0, 0, 0.5], ["I", "4i", 0.331, 0, 0.1646], ["I", "4i", 0.3276, 0, 0.641]], "relaxed_in": "r²SCAN+rVV10", "starting_structure": "a calculated one from the Alexandria database"}, "ground_state": {"method": "r²SCAN+rVV10", "program": "our DFT code", "energy_above_hull_meV_per_atom": 83, "magnetic_order": "none"}, "run_times": {"this_property": ["Our DFT code, r²SCAN+rVV10 single point with Bader charges (10 atoms, 96 k-points): 28 s on 16 vCPUs (Intel Xeon)."]}}